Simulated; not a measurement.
{"formula": "AlNbO4", "space_group": "C2/m", "property": "vacancy", "of": {"defect": "Al vacancy", "charge": 0}, "method": {"name": "r²SCAN supercell, relaxed in a fixed cell", "program": "dft", "known_error": "In 25 pure metals the vacancy's energy was 0.3 eV from the measured one on average and up to 1.1 eV off, and five vacancies other than O's in compounds with a gap were 0.2 to 1.1 eV too low; no alloy or metallic compound was checked, and of magnetic compounds only two oxides, whose O vacancies were 0.3 and 0.9 eV too high."}, "notes": ["It is in a supercell of 108 atoms that repeats every 11.3 Å.", "In the compound the chemical potential of Al is at most its element's, and wherever it is lower, the vacancy costs less by as much.", "Only the neutral defect was calculated, though in a crystal with a gap a charged one may cost less.", "The remaining notes are on the crystal's structure and ground state.", "In a wide-gap oxide of Ti, V, Nb, Ta, Mo or W, the gap in r²SCAN is typically 0 to 15% below the measured edge of absorption, by our tests."], "caution": "Some of these results are doubtful; see the notes after them.", "structure": {"cell": {"a": 12.135, "b": 3.766, "c": 6.482, "beta": 107.77}, "sites": [["Al", "4i", 0.2021, 0, 0.3235], ["Nb", "4i", 0.1047, 0, 0.7369], ["O", "4i", 0.0572, 0, 0.3624], ["O", "4i", 0.1409, 0, 0.0265], ["O", "4i", 0.2631, 0, 0.6418], ["O", "4i", 0.3575, 0, 0.2964]], "relaxed_in": "r²SCAN", "starting_structure": "a calculated one from the Materials Project"}, "values": {"formation_energy_with_its_atom_put_in_its_element_eV": 13.35, "the_same_with_no_atom_moved_eV": 14.94, "element_as": "fcc Al (space group Fm-3m)", "change_of_net_moment_muB": 1.0}, "ground_state": {"method": "r²SCAN", "program": "dft", "energy_above_hull_meV_per_atom": 0, "magnetic_order": "none"}, "notes_on_the_results": {"notes": ["Relaxing moves the nearest atoms: 6 O by between 0.13 Å inwards and 0.22 Å outwards. That counts only the distance from the site, and the whole move is up to 0.95 Å. The distances that shorten by 0.4 Å or more, to under 3.6 Å, are 1 O–O from 2.67 to 1.39 Å, 1 Nb–O from 3.74 to 3.10 Å, 1 Nb–O from 4.27 to 3.27 Å and 1 O–O from 4.47 to 3.60 Å.", "The crystal's gap in r²SCAN is 4.04 eV, and the vacancy leaves 1.0 electrons in it, about 0.5 eV above the valence band, and 1.0 empty states in it, about 0.6 eV above the valence band, and 2.0 empty states in it, about 3.6 eV above the valence band. Further empty levels lie down to about 0.2 eV under the conduction band, and further filled levels lie up to about 0.3 eV above the valence band.", "Many real oxides, nitrides and halides trap a hole on one or two anions beside a cation's vacancy, and a functional without exact exchange tends to spread it. So such a vacancy's empty levels may lie much deeper in the gap, and nothing here shows that it is a shallow acceptor.", "A learned potential (PET-OMat) gave DFT its first guess. It also pushed the atoms around this vacancy to look for other minima, and the lowest that it reached in that way led DFT to the form that counts. Such a search can miss a still lower one. Four further starting structures for DFT had a new bond between two of the vacancy's anions. Those gave no clearly lower form. Also relaxed: the same site from a starting structure with bonded anions, 0.17 eV higher (its largest move is O's 1.35 Å and its shortest new contact is O–O at 1.37 Å); the same site from its first guess, 0.30 eV higher (its largest move is O's 0.28 Å); the same site from a starting structure with bonded anions, 0.45 eV higher (its largest move is O's 1.23 Å, its shortest new contact is O–O at 1.36 Å and its highest filled level lies about 0.5 eV above the valence band); the same site from a starting structure with bonded anions, 0.91 eV higher."]}, "run_times": {"this_property": ["The learned potential PET-OMat, relaxations of a supercell with a vacancy (107 atoms, 1 defect position): 2.4 min on 16 vCPUs (AMD EPYC).", "r²SCAN relaxation in a fixed cell, 13 runs (6 k-points): from 43 s (108 atoms, 6 steps) to 3.8 min (107 atoms, spin-polarised, 11 steps) on 16 vCPUs (AMD EPYC), summing to 23 min.", "r²SCAN single point, 15 runs (107 atoms, spin-polarised): from 53 s (6 k-points) to 92 s (16 k-points) on 16 vCPUs (AMD EPYC), summing to 16 min.", "r²SCAN single point, 2 runs (12 atoms): 8 s (54 k-points) and 8 s (144 k-points) on 4 vCPUs (AMD EPYC).", "Together these used 11 vCPU-hours.", "Its runs, timed or not, include those on the perfect crystal, but not any shared ones behind its element's energy."]}}